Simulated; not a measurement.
{"formula": "Ba2LaRuO6", "space_group": "R-3", "property": "band gap and magnetic moments under pressure", "method": {"name": "r²SCAN, from cells of slightly less and more volume with the shape and atoms relaxed, at 0 K", "program": "dft", "known_error": "In our tests of r²SCAN on nine mostly stiff crystals without moments, the gap's dE/d ln V was on average 1.0 eV from the measured one and its dE/dP 7 meV per GPa, though a soft crystal's error per GPa can be many times that, and those tests say nothing of a magnet's slopes."}, "notes": ["The remaining notes are on the crystal's structure and ground state.", "A measured crystal that otherwise matches it is reported with a distortion to a lower symmetry, which the calculated one lacks.", "r²SCAN can choose the wrong magnetic order, or give one to a crystal that really has none."], "caution": "Some of these results are doubtful; see the notes after them.", "values": {"gap_slope_with_pressure_meV_per_GPa": -4.8, "gap_slope_with_log_volume_eV": 0.63, "least_direct_gap_slope_with_log_volume_eV": 0.96, "log_moment_slope_with_log_volume": 0.11, "hydrostatic_bulk_modulus_GPa": 132}, "structure": {"cell": {"a": 6.085, "c": 14.678}, "sites": [["Ba", "6c", 0, 0, 0.2519], ["La", "3a", 0, 0, 0], ["Ru", "3b", 0, 0, 0.5], ["O", "18f", 0.0334, 0.4721, 0.2434]], "relaxed_in": "r²SCAN", "starting_structure": "a calculated one from the Materials Project"}, "ground_state": {"method": "r²SCAN", "program": "dft", "energy_above_hull_meV_per_atom": 0, "band_gap_eV": 1.16, "magnetic_order": "antiferromagnetic"}, "notes_on_the_results": {"notes": ["With 2% less and more volume (steps of 0.02 in ln V), and the shape and atoms relaxed, in the same magnetic order, the pressure changes by +2.75 and −2.53 GPa, which is a bulk modulus of 132 GPa. Each 1% of volume changes a by 0.28% and c by 0.45%.", "The r²SCAN gap changes by −13 meV when squeezed and by +12 meV when stretched, so dE/d ln V is 0.63 eV and dE/dP is −4.8 meV per GPa.", "The least direct gap changes by −20 meV when squeezed and by +18 meV when stretched, so its dE/d ln V is 0.96 eV and its dE/dP is −7.3 meV per GPa.", "The integral of the spin density's size, which is 0.30 μB per atom, changes by −0.22% when squeezed and by +0.22% when stretched, so d ln m/d ln V is 0.11.", "Its elastic constants didn't settle whether the structure is mechanically stable, and these results are for it with its symmetry kept.", "A slope of under 1 eV in the volume is within the method's error, so even its sign is unsure.", "The remaining notes are on the crystal's structure and ground state.", "Without a U, the gap in r²SCAN of a compound with moments on an open d shell can be several times too narrow.", "The ground state leaves out spin–orbit coupling, which is strong on Ru, and can change or remove the moments, and with them the order and any gap."]}, "run_times": {"this_property": ["r²SCAN relaxation in a fixed cell, 11 runs (20 atoms, 108 k-points, spin-polarised): from 40 s (4 steps) to 56 s (6 steps) on 16 vCPUs (AMD EPYC), summing to 8.8 min.", "r²SCAN single point with band energies, 3 runs (20 atoms, 108 k-points, spin-polarised): from 30 s (bands at 37 k-points) to 34 s (bands at 68 k-points) on 16 vCPUs (AMD EPYC), summing to 96 s.", "Together these used 2.8 vCPU-hours."]}}